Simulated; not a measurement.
{"formula": "SrNb6O16", "space_group": "Amm2", "property": "band gap under pressure", "method": {"name": "r²SCAN, from cells of slightly less and more volume with the shape and atoms relaxed, at 0 K", "program": "dft", "known_error": "In our tests of r²SCAN on nine mostly stiff crystals without moments, the gap's dE/d ln V was on average 1.0 eV from the measured one and its dE/dP 7 meV per GPa, though a soft crystal's error per GPa can be many times that."}, "notes": ["The remaining notes are on the crystal's structure and ground state.", "The gap in r²SCAN is typically 20 to 30% too narrow, by our tests."], "caution": "Some of these results are doubtful; see the notes after them.", "structure": {"cell": {"a": 3.862, "b": 10.361, "c": 14.839}, "sites": [["Sr", "2a", 0, 0, -0.0005], ["Nb", "2b", 0.5, 0, 0.1914], ["Nb", "2b", 0.5, 0, 0.4051], ["Nb", "4e", 0.5, 0.1817, 0.8368], ["Nb", "4e", 0.5, 0.1868, 0.5837], ["O", "2a", 0, 0, 0.1747], ["O", "2a", 0, 0, 0.396], ["O", "2b", 0.5, 0, 0.5417], ["O", "2b", 0.5, 0, 0.8864], ["O", "4d", 0, 0.1716, 0.86], ["O", "4d", 0, 0.186, 0.5861], ["O", "4e", 0.5, 0.1242, 0.2879], ["O", "4e", 0.5, 0.1277, 0.0844], ["O", "4e", 0.5, 0.1483, 0.7145], ["O", "4e", 0.5, 0.1926, 0.4451]], "relaxed_in": "r²SCAN", "starting_structure": "a calculated one from the Materials Project"}, "values": {"gap_slope_with_pressure_meV_per_GPa": null, "gap_slope_with_log_volume_eV": null, "least_direct_gap_slope_with_log_volume_eV": -2.03, "hydrostatic_bulk_modulus_GPa": 179}, "ground_state": {"method": "r²SCAN", "program": "dft", "energy_above_hull_meV_per_atom": 19, "band_gap_eV": 2.19, "magnetic_order": "none"}, "notes_on_the_results": {"notes": ["With 2% less and more volume (steps of 0.02 in ln V), and the shape and atoms relaxed, the pressure changes by +3.75 and −3.41 GPa, which is a bulk modulus of 179 GPa. Each 1% of volume changes a by 0.21%, b by 0.44% and c by 0.35%.", "The r²SCAN gap changes by +45 meV when squeezed and by −32 meV when stretched. Those make no single slope. The squeezed side alone gives a dE/d ln V of −2.26 eV and the stretched side −1.59, and neither counts as a result.", "The least direct gap changes by +41 meV when squeezed and by −41 meV when stretched, so its dE/d ln V is −2.03 eV and its dE/dP is 11.4 meV per GPa.", "A small strain leads to a lower energy, so the structure may be unstable, and these results are for it with its symmetry kept."]}, "run_times": {"this_property": ["r²SCAN relaxation in a fixed cell, 8 runs (23 atoms, 128 k-points): from 41 s (3 steps) to 3.1 min (12 steps) on 16 vCPUs, summing to 16 min.", "r²SCAN single point with band energies, 3 runs (23 atoms, 40 k-points, bands at 43 k-points): 29 to 31 s each on 16 vCPUs (AMD EPYC), summing to 90 s.", "Together these used 4.8 vCPU-hours."]}}